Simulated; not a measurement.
{"formula": "Pb2O3", "space_group": "P2_1/c", "property": "an insulator's quasiparticle gap, with spin–orbit coupling", "method": {"name": "G₀W₀ with spin–orbit coupling, starting from the crystal as relaxed in r²SCAN", "program": "dft", "run_in": "G₀W₀ with spin–orbit coupling", "as_run": ["G₀W₀ from r²SCAN, by the DFT code, on the structure that r²SCAN relaxed in the DFT code, with the screening's full dependence on frequency and without phonons. Each band edge is then moved as spin–orbit coupling moves it in r²SCAN."], "by_quantity": ["band gap, least direct gap: G₀W₀ from r²SCAN, plus r²SCAN's shift by spin–orbit coupling"], "in_general": "One step of many-body perturbation theory corrects the band edges, usually r²SCAN's. With elements beyond Ni, each then moves as spin–orbit coupling moves it in r²SCAN. Excitons and phonons are left out. On 23 heavy-atom crystals it missed measured gaps by 0.2 eV on average and 0.9 at worst, mostly too wide. Beyond those, CsF's was 0.8 too narrow. Copper's filled d levels make gaps about 1 eV too narrow, probably partly because our basis is incomplete. The DFT code calculates the quasiparticle levels, and r²SCAN's with and without the coupling. Our own scripts extrapolate the first in plane waves and k-points, interpolate them onto the crystal's denser bands, and add the coupling's effect.", "caveats": ["No parameter was fitted to measurement, but r²SCAN is G₀W₀'s usual start here because it came nearest to measured gaps in tests, which may have included this crystal."]}, "notes": ["G₀W₀ from r²SCAN, by the DFT code, on the structure that r²SCAN relaxed in the DFT code, with the screening's full dependence on frequency and without phonons. Each band edge is then moved as spin–orbit coupling moves it in r²SCAN."], "caution": "Some of these results are doubtful; see the notes after them.", "values": {"band_gap_by_G₀W₀_plus_r²SCAN's_shift_by_spin–orbit_coupling_in_eV": 2.19, "least_direct_gap_by_G₀W₀_plus_r²SCAN's_shift_by_spin–orbit_coupling_in_eV": 2.29, "excess_of_the_least_direct_gap_over_the_band_gap_by_G₀W₀_plus_r²SCAN's_shift_by_spin–orbit_coupling_in_eV": 0.1}, "structure": {"cell": {"a": 7.601, "b": 5.673, "c": 7.879, "beta": 113.02}, "sites": [["Pb", "4e", 0.0871, 0.2457, 0.1165], ["Pb", "4e", 0.3876, 0.7423, 0.8499], ["O", "4e", 0.0629, 0.0697, 0.3584], ["O", "4e", 0.1907, 0.5899, 0.551], ["O", "4e", 0.3677, 0.1272, 0.7621]], "relaxed_in": "r²SCAN", "starting_structure": "a calculated one from the Materials Project"}, "notes_on_the_results": {"notes": ["Band gap in G₀W₀, with spin–orbit coupling: 2.19 eV, indirect, from a point near k = (0, 0.21, 0) to the zone-boundary point k = (0.5, 0, 0). The least direct gap is 2.29 eV, at the zone-boundary point k = (0.5, 0, 0). Here k is in the reciprocal axes of the conventional cell. Without the coupling the band gap is 2.21 eV. The steps and the error that follow are of that gap.", "In r²SCAN, G₀W₀'s two edge states lie 1.41 eV apart. With bare exact exchange in place of r²SCAN's exchange and correlation they would lie 7.3 eV apart, so screening takes back 5.1 eV. The quasiparticles' weights Z are 0.75 at the top and 0.77 at the bottom.", "Convergence: 24 k-points, with the screening and the empty bands cut off at 100 eV, give an unconverged 2.19 eV. Extrapolating the mesh, from 8 and 24 points, changes that by −0.01 eV. Extrapolating the basis, by runs with harder PAW files and cutoffs of up to 260 eV on a coarser mesh, and by a remainder that is fitted to higher cutoffs in small cells, changes it by +0.04 eV. An edge lies between the mesh's points, where the correction is interpolated. The numerical error is about ±0.06 eV, mostly from the basis."], "on_the_method": {"caveats": ["An edge lies between the mesh's points, where the correction is interpolated. The numerical error is about ±0.06 eV, mostly from the basis."], "uncertainty_of_the_calculation": {"band gap": "0.06 eV"}}}, "run_times": {"this_calculation": ["G₀W₀@r²SCAN quasiparticle energies with their ground state, 4 runs (20 atoms): from 18 s (2 k-points, 802 bands, 100 eV screening cutoff) to 64 s (2 k-points, 1,629 bands, 165 eV screening cutoff) on 4 vCPUs (AMD EPYC), summing to 2.7 min.", "G₀W₀@r²SCAN quasiparticle energies with their ground state, 2 runs (20 atoms): 19 s (24 k-points, 802 bands, 100 eV screening cutoff) and 30 s (2 k-points, 3,101 bands, 260 eV screening cutoff) on 16 vCPUs (AMD EPYC).", "r²SCAN single point with band energies, 2 runs (20 atoms, 36 k-points): 14 s (bands at 2 k-points) and 16 s (bands at 8 k-points) on 4 vCPUs (AMD EPYC).", "r²SCAN+SOC single point with band energies (20 atoms, 36 k-points, with a search for the band edges over many further k-points): 13 s on 16 vCPUs (AMD EPYC).", "Together these used 29 vCPU-minutes."]}}